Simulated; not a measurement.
{"reaction": "W(OiPr)6 + NH3 → W(NH2)(OiPr)5 + iPrOH", "what": "Exchange of OiPr in hexaisopropoxotungsten with NH3, in the gas", "ligands": {"OiPr": "isopropoxo", "NH2": "amido"}, "about": "Each species is calculated as one uncharged molecule in vacuum, in its lowest form found, whatever its form in a real solid, liquid or vapour. Molecules are chosen to fill series, and some have never been made.", "series": ["Exchange of X in WX6 with NH3, in the gas"], "method": {"program": "The DFT code, in Gaussian basis sets, with all electrons and scalar relativity (X2C).", "structures": "Shapes, conformers and spins were searched with the learned potential OrbMol-v2. The lowest few of each spin were then relaxed in PBE0-D3(BJ), which also gave the harmonic vibrations. That used x2c-TZVPPall on C and H, and the energies' basis on other atoms.", "energies": "Single points on those structures, each with a search for lower electronic states, in x2c-TZVPPall (quadruple zeta from K on) with added diffuse functions, and with no counterpoise correction. Open shells are unrestricted, and so is a singlet where that lowers it. Each species has the spin that is lowest in ωB97M-V, which is the main method. ωB97M(2) is a double hybrid.", "thermal_terms": "An ideal gas at 1 bar, of rigid rotors with PBE0-D3(BJ)'s unscaled harmonic vibrations. The entropy of modes under about 100 cm⁻¹ is damped by Grimme's formula. Only one conformer counts, so entropies and free energies of floppy molecules are rough. All the methods share these terms, and the spin–orbit shift.", "charges_and_bond_orders": "Intrinsic charges and spin populations come from the DFT code's own form of intrinsic atomic orbitals, and bond orders are Wiberg–Mayer indices in similar orbitals.", "spin_orbit_coupling": "Its shift is that of self-consistent two-component PBE0, in a triple-zeta basis with spin–orbit core potentials on heavy atoms. A light degenerate radical has its first-order lowering instead, and a free F, Cl or Br atom has its hydride's shift plus that lowering (an atom's from the DFT code's built-in PBE atom)."}, "check_against_measurements": "This reaction counts as unchecked, as the check had too few cases like it. On 30 measured exchange enthalpies (nearly all the mean, per ligand, of replacing all of a centre's halides, methyls or hydrides with HF or water), ωB97M-V is off by a mean of 5 kJ/mol (11%), and passes the marks that were set beforehand.", "check_of_the_search": "Of 139 random reactions that were searched again, with 2.5 times the effort and other random starts, 0 of 263 species and 2 of 32 saddles came out over 4 kJ/mol lower. The largest fall in a barrier was 41 kJ/mol (13%). The reaction enthalpies moved by a mean of 0.1 kJ/mol (0.04%). That leaves out 1 whose repeat hadn't ended.", "products_less_reactants": {"enthalpy_at_298_K_kJ_per_mol": {"ωB97M-V": 66.6, "PBE0-D3(BJ)": 58.5, "r²SCAN-D4": 64.7, "ωB97M(2)": 67.2}, "agreement": "The 4 values agree on its sign. They span 9 kJ/mol, or 13% of ωB97M-V's.", "its_parts_kJ_per_mol": {"ωB97M-V electronic energy": 67.2, "spin–orbit shift": 0.0, "PBE0-D3(BJ) zero-point energy": 2.7, "heating to 298 K": -3.3}, "PBE0-D3(BJ)_entropy_at_298_K_J_per_mol_K": 61, "ωB97M-V_Gibbs_energy_at_1_bar_kJ_per_mol": {"298 K": 48, "500 K": 34, "700 K": 19}, "D3(BJ)_dispersion's_part_of_PBE0's_value_kJ_per_mol": 18.6}, "barrier": {"path": "One step, in the reactant's spin, in which one molecule of the co-reactant binds to the centre, and passes a hydrogen to the leaving ligand's donor atom. No other mechanism was searched, and one may be faster. Any complex of the two reactants isn't calculated here. Where a Lewis acid meets a base such as NH3 or H2O, the barrier from their complex can be higher by 100 kJ/mol or more.", "search": "It's the lowest found in 48 tries with the learned potential OrbMol-v2, refined in PBE0-D3(BJ). Only the potential's own saddle, which lies close by, was followed downhill to both sides.", "check_against_measurements": "This kind of step is unchecked, as the check had no such case. A check on 9 measured activation energies (of β-hydride elimination from alkyls of B, Al and Ga, and of the decay of SiH4, Si2H6 and GeH4) missed its marks, as only 5 gave a saddle in PBE0. With ωB97M-V added for such saddles, 9 of the same cases give one, and ωB97M-V is off by a mean of 10 kJ/mol (6.3%), and most on Si2H6, whose saddle lies under its products. Its changes between like molecules are 83% off, and too few are clear for a verdict.", "from_the_separate_reactants_to_the_saddle_without_tunnelling": {"enthalpy_at_298_K_kJ_per_mol": {"ωB97M-V": 117.2, "PBE0-D3(BJ)": 114.1, "r²SCAN-D4": 112.5, "ωB97M(2)": 118.3}, "agreement": "The 4 values agree on its sign. They span 6 kJ/mol, or 5% of ωB97M-V's.", "its_parts_kJ_per_mol": {"ωB97M-V electronic energy": 121.7, "spin–orbit shift": -0.3, "PBE0-D3(BJ) zero-point energy": 2.4, "heating to 298 K": -6.7}, "PBE0-D3(BJ)_entropy_at_298_K_J_per_mol_K": -165, "ωB97M-V_Gibbs_energy_at_1_bar_kJ_per_mol": {"298 K": 166, "500 K": 199, "700 K": 231}, "D3(BJ)_dispersion's_part_of_PBE0's_value_kJ_per_mol": -22.0}, "saddle_in_PBE0-D3(BJ)": {"imaginary_wavenumber_cm⁻¹": 509, "breaking": [{"bond": "N–H", "length_Å": 1.341, "order": 0.38}, {"bond": "W–O", "length_Å": 2.384, "order": 0.3}], "forming": [{"bond": "O–H", "length_Å": 1.111, "order": 0.48}, {"bond": "W–N", "length_Å": 2.194, "order": 0.57}], "moving_hydrogen's_intrinsic_charge_e": 0.34, "centre's_intrinsic_charge_e": 1.99, "atoms_Å": "W 0.000 0.000 0.000; C -0.982 -1.674 -3.088; C -0.038 -2.289 -2.075; C -0.244 -3.786 -1.937; O -0.231 -1.720 -0.803; H -0.791 -0.607 -3.191; H -0.849 -2.150 -4.062; H -2.019 -1.814 -2.775; H 0.989 -2.106 -2.399; H -0.060 -4.287 -2.890; H 0.438 -4.200 -1.193; H -1.268 -4.002 -1.625; C 3.560 0.609 -1.084; C 2.531 -0.288 -1.755; C 2.750 -0.304 -3.259; O 1.221 0.145 -1.507; H 3.425 0.617 -0.004; H 3.474 1.630 -1.465; H 4.568 0.250 -1.301; H 2.661 -1.308 -1.361; H 3.751 -0.669 -3.499; H 2.020 -0.936 -3.763; H 2.649 0.709 -3.654; C -1.670 -2.622 2.892; C -1.582 -2.235 1.428; C -2.950 -2.205 0.773; O -0.990 -0.965 1.331; H -2.265 -1.893 3.447; H -0.680 -2.674 3.346; H -2.141 -3.601 2.996; H -0.959 -2.962 0.899; H -3.417 -3.192 0.814; H -3.602 -1.494 1.287; H -2.862 -1.902 -0.269; C -2.357 1.336 3.490; C -0.923 1.355 2.999; C -0.113 2.462 3.649; O -0.922 1.509 1.598; H -2.907 0.533 2.998; H -2.401 1.176 4.570; H -2.849 2.284 3.259; H -0.470 0.388 3.244; H -0.085 2.335 4.733; H -0.554 3.437 3.429; H 0.914 2.462 3.278; C 2.793 -0.392 3.134; C 1.797 -1.073 2.221; C 2.312 -2.390 1.675; O 1.494 -0.208 1.149; H 2.392 0.552 3.503; H 3.724 -0.189 2.600; H 3.022 -1.027 3.992; H 0.867 -1.259 2.768; H 3.239 -2.233 1.117; H 1.577 -2.838 1.005; H 2.514 -3.089 2.489; C -3.645 1.421 -0.443; C -2.315 1.840 -1.032; C -2.414 2.243 -2.489; O -1.409 0.768 -0.928; H -4.355 2.248 -0.492; H -4.057 0.575 -0.996; H -3.513 1.133 0.599; H -1.915 2.672 -0.443; H -1.432 2.507 -2.885; H -2.813 1.419 -3.084; H -3.076 3.103 -2.599; N 0.726 2.069 0.088; H -0.138 2.127 1.112; H 0.608 2.522 -0.807; H 1.715 2.054 0.292"}}, "rates": {"method": "Transition-state theory for this one path, with no tunnelling or recrossing, for a free precursor molecule in 100 Pa of the co-reactant. It's capped where the step or its reverse would outrun the collisions of hard spheres 5 Å across. Where the two bind by over about 90 kJ/mol, most of the precursor can be held as their complex, and reacts more slowly than this. It's the forward rate alone, in the high-pressure limit, so a small molecule at a reactor's pressure can be far slower, and a surface far faster. The rates aren't checked against measurements, and an error of 10 kJ/mol changes one 8-fold at 300 °C. The methods share their entropies, whose error can be tenfold too, and isn't in the spread.", "200 °C": {"log10_of_the_rate_per_s": {"ωB97M-V": -11.5, "PBE0-D3(BJ)": -11.2, "r²SCAN-D4": -11.0, "ωB97M(2)": -11.6}, "spread_across_methods_in_powers_of_ten": 0.6, "in_ωB97M-V": {"set_by": "the saddle", "ΔH_kJ_per_mol": 117, "log10_of_the_prefactor_of_exp(−ΔH/RT)_per_s": 1.4}}, "300 °C": {"log10_of_the_rate_per_s": {"ωB97M-V": -9.1, "PBE0-D3(BJ)": -8.8, "r²SCAN-D4": -8.7, "ωB97M(2)": -9.2}, "spread_across_methods_in_powers_of_ten": 0.5, "in_ωB97M-V": {"set_by": "the saddle", "ΔH_kJ_per_mol": 118, "log10_of_the_prefactor_of_exp(−ΔH/RT)_per_s": 1.6}}, "400 °C": {"log10_of_the_rate_per_s": {"ωB97M-V": -7.4, "PBE0-D3(BJ)": -7.2, "r²SCAN-D4": -7.1, "ωB97M(2)": -7.5}, "spread_across_methods_in_powers_of_ten": 0.4, "in_ωB97M-V": {"set_by": "the saddle", "ΔH_kJ_per_mol": 118, "log10_of_the_prefactor_of_exp(−ΔH/RT)_per_s": 1.8}}}, "species": [{"species": "W(OiPr)6", "name": "hexaisopropoxotungsten", "formula": "C18H42O6W", "spin": "singlet", "starts_relaxed": {"by the learned potential": 88, "by DFT, until clearly higher": 2}, "in_PBE0-D3(BJ)": {"bonds_to_the_centre": [{"ligand": "OiPr", "count": 3, "distances_Å": {"W–O": 1.917}, "bond_order": 0.81, "relaxed_force_constant_N_per_m": 297, "ligand's_intrinsic_charge_e": -0.37}, {"ligand": "OiPr", "count": 3, "distances_Å": {"W–O": 1.878}, "bond_order": 0.91, "relaxed_force_constant_N_per_m": 358, "ligand's_intrinsic_charge_e": -0.3}], "angles_degrees": {"O–W–O": [83, 88, 92, 97, 169]}, "centre's_charge_e": {"intrinsic": 2.01, "Bader": 3.23}, "dipole_moment_D": 1.41, "highest_filled_level_eV": -7.34, "orbital_gap_eV": 6.05, "zero_point_energy_kJ_per_mol": 1550.6, "entropy_at_298_K_J_per_mol_K": 863, "strongest_harmonic_infrared_bands_[cm⁻¹,km/mol]": [[605, 560], [1021, 782], [1032, 335], [1155, 496], [1193, 452]], "atoms_Å": "W 0.000 0.000 0.000; C 0.200 -1.690 -3.321; C 0.942 -2.086 -2.060; C 1.152 -3.584 -1.968; O 0.220 -1.660 -0.931; H 0.092 -0.607 -3.375; H 0.739 -2.030 -4.208; H -0.795 -2.141 -3.326; H 1.920 -1.587 -2.064; H 1.739 -3.946 -2.814; H 1.675 -3.845 -1.047; H 0.188 -4.098 -1.971; C 3.016 2.161 -0.403; C 2.632 0.975 -1.266; C 3.061 1.157 -2.708; O 1.239 0.791 -1.230; H 2.724 1.987 0.632; H 2.515 3.062 -0.762; H 4.095 2.328 -0.437; H 3.118 0.079 -0.859; H 4.145 1.270 -2.779; H 2.762 0.299 -3.312; H 2.592 2.049 -3.128; C -2.401 -2.656 2.200; C -2.043 -2.161 0.814; C -3.261 -1.917 -0.054; O -1.310 -0.969 0.934; H -3.040 -1.930 2.707; H -1.503 -2.803 2.800; H -2.936 -3.606 2.139; H -1.394 -2.891 0.314; H -3.825 -2.842 -0.184; H -3.913 -1.173 0.408; H -2.960 -1.547 -1.034; C -0.523 1.261 3.529; C 0.376 1.833 2.450; C 0.463 3.344 2.502; O -0.109 1.449 1.189; H -0.571 0.175 3.446; H -0.141 1.523 4.517; H -1.535 1.658 3.429; H 1.377 1.397 2.558; H 0.877 3.670 3.458; H -0.529 3.785 2.386; H 1.102 3.720 1.702; C 1.638 -2.701 1.987; C 2.335 -1.601 1.209; C 3.632 -1.172 1.866; O 1.489 -0.483 1.105; H 0.728 -3.010 1.474; H 1.373 -2.342 2.984; H 2.291 -3.570 2.093; H 2.553 -1.976 0.201; H 3.435 -0.802 2.875; H 4.107 -0.372 1.297; H 4.328 -2.010 1.935; C -1.506 3.088 -1.583; C -1.341 1.708 -2.189; C -2.476 1.340 -3.121; O -1.270 0.754 -1.161; H -1.531 3.846 -2.368; H -2.436 3.144 -1.014; H -0.678 3.308 -0.908; H -0.387 1.673 -2.730; H -2.333 0.336 -3.523; H -3.428 1.365 -2.587; H -2.528 2.042 -3.955"}}, {"species": "NH3", "name": "ammonia", "formula": "H3N", "smiles": "N", "spin": "singlet"}, {"species": "W(NH2)(OiPr)5", "name": "amidopentaisopropoxotungsten", "formula": "C15H37NO5W", "spin": "singlet", "starts_relaxed": {"by the learned potential": 76, "by DFT, until clearly higher": 2}, "in_PBE0-D3(BJ)": {"bonds_to_the_centre": [{"ligand": "NH2", "count": 1, "distances_Å": {"W–N": 1.992}, "bond_order": 0.91, "relaxed_force_constant_N_per_m": 311, "ligand's_intrinsic_charge_e": -0.31}, {"ligand": "OiPr", "count": 2, "distances_Å": {"W–O": 1.896}, "bond_order": 0.86, "relaxed_force_constant_N_per_m": 331, "ligand's_intrinsic_charge_e": -0.33}, {"ligand": "OiPr", "count": 2, "distances_Å": {"W–O": 1.874}, "bond_order": 0.92, "relaxed_force_constant_N_per_m": 351, "ligand's_intrinsic_charge_e": -0.29}, {"ligand": "OiPr", "count": 1, "distances_Å": {"W–O": 1.927}, "bond_order": 0.79, "relaxed_force_constant_N_per_m": 281, "ligand's_intrinsic_charge_e": -0.39}], "angles_degrees": {"N–W–O": [83, 84, 89, 100, 170], "O–W–O": [81, 84, 89, 90, 93, 94, 96, 100, 165, 168]}, "centre's_charge_e": {"intrinsic": 1.96, "Bader": 3.17}, "dipole_moment_D": 2.05, "highest_filled_level_eV": -6.84, "orbital_gap_eV": 5.59, "zero_point_energy_kJ_per_mol": 1360.0, "entropy_at_298_K_J_per_mol_K": 812, "strongest_harmonic_infrared_bands_[cm⁻¹,km/mol]": [[611, 368], [1024, 459], [1158, 331], [1167, 448], [1194, 477]], "atoms_Å": "W 0.000 0.000 0.000; N 1.480 0.239 -1.312; H 2.389 -0.175 -1.180; H 1.520 0.958 -2.017; C -2.786 1.923 1.805; C -1.758 0.953 2.356; C -2.292 0.126 3.508; O -1.343 0.088 1.335; H -3.664 1.381 1.445; H -2.365 2.487 0.972; H -3.103 2.624 2.579; H -0.879 1.521 2.686; H -3.162 -0.452 3.189; H -1.530 -0.568 3.864; H -2.589 0.771 4.338; C 2.006 -0.995 3.061; C 2.378 -1.055 1.592; C 3.322 -2.199 1.281; O 1.206 -1.211 0.830; H 2.896 -0.860 3.679; H 1.515 -1.924 3.359; H 1.324 -0.165 3.242; H 2.857 -0.109 1.311; H 4.254 -2.094 1.838; H 3.557 -2.229 0.216; H 2.861 -3.151 1.554; C -2.074 2.655 -2.566; C -1.043 1.545 -2.524; C -1.389 0.388 -3.439; O -0.931 1.093 -1.204; H -1.796 3.463 -1.887; H -2.158 3.061 -3.575; H -3.049 2.270 -2.262; H -0.072 1.964 -2.830; H -0.632 -0.393 -3.369; H -2.350 -0.042 -3.151; H -1.454 0.729 -4.474; C 1.105 3.608 0.163; C 1.723 2.407 0.856; C 2.341 2.783 2.188; O 0.741 1.429 1.060; H 0.674 3.318 -0.796; H 1.854 4.383 -0.012; H 0.308 4.027 0.781; H 2.500 1.990 0.199; H 2.778 1.910 2.673; H 3.123 3.533 2.055; H 1.578 3.195 2.853; C -1.619 -3.415 0.571; C -0.681 -2.961 -0.531; C -0.981 -3.619 -1.863; O -0.776 -1.571 -0.681; H -2.653 -3.182 0.308; H -1.533 -4.492 0.725; H -1.380 -2.905 1.504; H 0.351 -3.187 -0.233; H -2.003 -3.393 -2.176; H -0.874 -4.703 -1.787; H -0.297 -3.256 -2.631"}}, {"species": "iPrOH", "name": "isopropanol", "formula": "C3H8O", "smiles": "CC(C)O", "spin": "singlet"}], "run_times": ["search over shapes, conformers and spins, with the learned potential OrbMol-v2, 4 runs (4 to 67 atoms): 11 to 3,289 s each on 4 vCPUs (AMD EPYC, Intel Xeon).", "PBE0-D3(BJ) relaxations and vibrations, in the DFT code (67 atoms): 122 s on one H200.", "single points in four functionals, with PBE0's charges and bond orders, in the DFT code, 2 runs (67 to 71 atoms): 56 s each on one H200.", "PBE0-D3(BJ) relaxations and vibrations, in the DFT code, 2 runs (4 to 12 atoms): 7 to 21 s each on 4 vCPUs (AMD EPYC).", "single points in four functionals, with PBE0's charges and bond orders, in the DFT code, 2 runs (4 to 12 atoms): 15 to 40 s each on 4 vCPUs (AMD EPYC).", "PBE0-D3(BJ) relaxations and vibrations, in the DFT code (59 atoms): 2,106 s on 32 vCPUs (AMD EPYC).", "single points in four functionals, with PBE0's charges and bond orders, in the DFT code (59 atoms): 576 s on 32 vCPUs (AMD EPYC).", "PBE0 single points without and with spin–orbit coupling, in the DFT code, 3 runs (59 to 71 atoms): 55 to 75 s each on 32 vCPUs (AMD EPYC).", "PBE0 single points without and with spin–orbit coupling, in the DFT code, 2 runs (4 to 12 atoms): 3 to 5 s each on 4 vCPUs (AMD EPYC).", "search for the saddle point, with the learned potential OrbMol-v2 (71 atoms): 6,114 s on 4 vCPUs (AMD EPYC).", "PBE0-D3(BJ) saddle search and vibrations, in the DFT code (71 atoms): 72 s on one H200."]}